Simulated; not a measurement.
{"formula": "Y5AgSe8", "space_group": "F-43m", "property": "Raman spectrum", "method": {"name": "harmonic modes at Γ, from force constants by displacements in r²SCAN+rVV10, and Born charges and Raman tensors by perturbation theory in r²SCAN, with Placzek's formula for a powder's areas at 532 nm and 300 K, off resonance", "program": "The DFT code, with our own scripts for the modes, their symmetries and their areas", "known_error": "In our tests on 40 insulators, half of 110 measured Raman lines were met within 1.4%, and nine in ten within 7%; the line of largest area was the one that is measured strongest in 8 of 10 crystals (whose spectra we took from memory), and no efficiency was set against a measured one."}, "notes": ["Strongest means of largest area. Widths aren't calculated, and a narrow line may stand taller.", "Only a few kinds of bond are examined in naming a mode's motion, so it may also stretch others.", "Stability away from Γ wasn't calculated.", "The remaining notes are on the crystal's structure and ground state.", "r²SCAN+rVV10 puts Cu's and Ag's filled d levels too high, so such a compound's gap is typically 0.6 to 1.1 eV too narrow, and can close."], "caution": "Some of these results are doubtful; see the notes after them.", "structure": {"cell": {"a": 11.756}, "sites": [["Ag", "4a", 0, 0, 0], ["Y", "4c", 0.25, 0.25, 0.25], ["Y", "16e", 0.6296, 0.6296, 0.6296], ["Se", "16e", 0.3836, 0.3836, 0.3836], ["Se", "16e", 0.8691, 0.8691, 0.8691]], "relaxed_in": "r²SCAN+rVV10", "starting_structure": "a calculated one from the Alexandria database"}, "values": {"lines_allowed_by_symmetry": 13, "strongest_line_cm-1": 122, "strongest_line_percent_of_area": 25, "strongest_line_efficiency_1e-9_per_cm_per_sr": 600, "total_efficiency_1e-9_per_cm_per_sr": 2400, "lines": [{"frequency_cm-1": 61, "symmetry": "T2", "area_percent_of_strongest": 33, "kinetic_energy_and_motion": "Ag 54%, Se 30%, Y 16%"}, {"frequency_cm-1": 80, "symmetry": "T2", "area_percent_of_strongest": 15, "kinetic_energy_and_motion": "Y 40%, Se 37%, Ag 23%"}, {"frequency_cm-1": 88, "symmetry": "E", "area_percent_of_strongest": 10, "kinetic_energy_and_motion": "Y 55%, Se 45%"}, {"frequency_cm-1": 122, "symmetry": "E", "area_percent_of_strongest": 100, "kinetic_energy_and_motion": "Se 100%"}, {"frequency_cm-1": 138, "symmetry": "T2", "area_percent_of_strongest": 34, "kinetic_energy_and_motion": "Se 75%, Y 16%"}, {"frequency_cm-1": 157, "symmetry": "T2", "area_percent_of_strongest": 49, "kinetic_energy_and_motion": "Se 52%, Y 44%; stretches Y–Se"}, {"frequency_cm-1": 163, "symmetry": "T2", "area_percent_of_strongest": 4, "kinetic_energy_and_motion": "Se 65%, Y 34%; stretches Y–Se"}, {"frequency_cm-1": 167, "symmetry": "E", "area_percent_of_strongest": "<1", "kinetic_energy_and_motion": "Se 55%, Y 45%; stretches Y–Se"}, {"frequency_cm-1": 171, "symmetry": "A1", "area_percent_of_strongest": 40, "kinetic_energy_and_motion": "Se 71%, Y 29%"}, {"frequency_cm-1": 208, "symmetry": "A1", "area_percent_of_strongest": 16, "kinetic_energy_and_motion": "Se 98%"}, {"frequency_cm-1": 215, "symmetry": "T2", "area_percent_of_strongest": 11, "kinetic_energy_and_motion": "Se 50%, Y 50%; stretches Y–Se"}, {"frequency_cm-1": 218, "symmetry": "T2", "area_percent_of_strongest": 30, "kinetic_energy_and_motion": "Y 63%, Se 37%; stretches Y–Se"}, {"frequency_cm-1": 234, "symmetry": "A1", "area_percent_of_strongest": 65, "kinetic_energy_and_motion": "Y 69%, Se 31%; stretches Y–Se"}], "optical_modes_by_where_symmetry_allows_them": {"Raman": "3A1 + 3E", "Raman and infrared": "7T2", "neither Raman nor infrared": "3T1"}, "mean_electronic_permittivity": 6.04}, "ground_state": {"method": "r²SCAN+rVV10", "program": "dft", "energy_above_hull_meV_per_atom": 64, "magnetic_order": "none"}, "notes_on_the_results": {"notes": ["The line at 234 cm⁻¹ is 65% as strong as the strongest, so the calculation's error could make them change places.", "For the three strongest lines, the sites with at least 15% of the kinetic energy are: Se1 (61%) and Se2 (39%) in the E line at 122 cm⁻¹; Y2 (69%) and Se1 (16%) in the A1 line at 234 cm⁻¹; Y2 (41%), Se1 (28%) and Se2 (24%) in the T2 line at 157 cm⁻¹. An element's sites are numbered in the structure's order.", "With a least direct gap of only 2.00 eV in r²SCAN+rVV10, the Raman strengths are rough, and in our test a gap of 1.2 eV gave ZnO the wrong strongest line. They grow fast as a gap narrows, so any error in the gap shows in them, and a laser of 2.33 eV that is near the real gap, or above it, gives other strengths, by resonance.", "Polar modes are given at their transverse frequencies, with only the Raman area that is scattered within about 15 cm⁻¹ of those. Their longitudinal and oblique waves scatter at other frequencies, up to 252 cm⁻¹, and are left out of the lines, the total and the shares.", "The remaining notes are on the crystal's structure and ground state.", "Another structure of this formula, one built by analogy in space group I-4, lies 25 meV per atom below the crystal."]}, "run_times": {"this_property": ["r²SCAN+rVV10 finite-difference Γ-point phonons with their ground state (14 atoms, 4×4×4 k-mesh): 32 s on 16 vCPUs (AMD EPYC).", "r²SCAN DFPT permittivity and Born charges with their ground state (14 atoms, 4×4×4 k-mesh, further k-points of its own for the field's response): 17 s on 16 vCPUs (AMD EPYC).", "r²SCAN DFPT Raman tensors and χ⁽²⁾ with their ground state (14 atoms, 3×3×3 k-mesh, further k-points of its own for the field's response): 3.3 min on 16 vCPUs (Intel Xeon).", "Together these used 66 vCPU-minutes."]}}